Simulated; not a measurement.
{"property": "adsorption energy", "adsorbate": "N2", "adsorbate_name": "nitrogen", "adsorbate_formula": "N2", "surface": "α-cristobalite SiO₂(101) with 4.9 single silanols per nm²", "series": ["Adsorption of light diatomic gases on α-cristobalite SiO₂(101) with 4.9 single silanols per nm², changing the molecule", "Adsorption of N2 on hydroxylated crystalline oxides, changing the oxide", "Adsorption of N2 on hydroxylated SiO₂, changing its form and face", "Adsorption of N2 on the metals, nitrides and oxides that meet in selective deposition, changing the surface", "Adsorption of N2 on α-cristobalite SiO₂(101), changing how the surface is ended"], "definition": "The energy of the slab with one adsorbate, less those of the relaxed clean slab and the free adsorbate, so that a negative one means binding. It has no zero-point, thermal or spin–orbit term.", "method": "Plane-wave PAW DFT, with a dipole correction and Gaussian smearing of 0.01 eV, extrapolated to none. r²SCAN+rVV10 relaxed the slabs at a cutoff of 570 eV with the Γ point. rev-vdW-DF2, RPBE-D3, HSE06-D3 and ωB97M-V are self-consistent single points on those structures, at 510 eV (570 for ωB97M-V). D3 is the dftd3 library's, with zero damping for RPBE and Becke–Johnson damping for HSE06. The free adsorbate is in a box, at Γ. The DFT code's cutoffs are the middle of a smooth edge, and its single points have its search for lower electronic states. The slab's runs have no spin, and that with the adsorbate was tested for a magnetic state.", "slab": "The slab was cut from the bulk crystal, with two sheets of tetrahedra. Its lowest layers are held at the bulk's places, and their cut bonds are capped with H. Its top was annealed with the learned potential PET-MAD-S 1.6, and r²SCAN+rVV10 then chose among several forms. Its cell has 64 O, 32 Si and 16 H, and one adsorbate on one side, which is 0.61 per nm².", "search": "The learned potential PET-MAD with D3 proposed poses from 80 starts and 24 further moves. DFT took a few steps in 10 trials, and went on to relax 4. The search was for the whole molecule, and didn't look for its reactions, whose products may lie much lower. Starts were put in contact, so a barrier may lie between the gas and a structure here.", "known_errors": "Against 14 measured energies of small molecules on hydroxylated silica, r²SCAN+rVV10 failed our check. It missed them by 0.51 eV on average (95% of their mean), mostly binding too strongly, and changes between like cases by 0.30 eV (326%). The other methods' errors in the energies were 83% in rev-vdW-DF2, 78% in RPBE-D3, 101% in HSE06-D3 and 93% in ωB97M-V. All but one of those cases set a powder against the best site of a small patch of glass, which has deep hollows and strained Si. They leave out additions across a Si–O bond, by a rule made after the first results. On quartz, the one crystal, r²SCAN+rVV10's error was 5%. In 76 adsorptions of molecules on silicon and, less often, its oxide and nitride, mostly weak ones, the mean differences from our values corrected to CCSD(T) were 8% (0.05 eV) for r²SCAN+rVV10, 10% for rev-vdW-DF2, 12% for ωB97M-V, 15% for RPBE-D3 and 17% for HSE06-D3. In 70 random cases, two searches that were at least as thorough as this one differed by over 0.05 eV in five (by up to 1.2 eV, or about 50%), and in a sixth only one of them found a minimum with the molecule whole. So a lower structure is missed in a few per cent or more. In 25 cases, 1.3 to 2 times the area moved the energy by 0.02 eV on average (1%), and 0.19 at most. In 27 cases on nine crystalline faces, a slab half as thick again moved it by 0.01 eV on average (1%) and 0.08 at most, but on rutile TiO₂(110) the thickness moved it by up to 0.3 eV (12%).", "adsorption_energy_eV": {"r²SCAN+rVV10": -0.17, "rev-vdW-DF2": -0.14, "RPBE-D3": -0.14, "HSE06-D3": -0.18, "ωB97M-V": -0.17}, "agreement": "The 5 functionals agree on the sign. They span 0.04 eV, or 24% of r²SCAN+rVV10's value.", "in_r²SCAN+rVV10": {"geometry": {"about": "A bond here is a distance within 0.4 Å of the sum of two covalent radii, or 0.3 Å with H.", "binding": "No atom of it is within bonding distance of the surface, and it has no ordinary hydrogen bond.", "pair_that_comes_nearest_to_a_bond_ang": {"adsorbate N to surface H": 2.44}, "height_of_its_lowest_N_over_the_outermost_O_ang": 1.06, "its_most_changed_bonds_free_and_adsorbed_ang": {"N–N": [[1.092, 1.092]]}, "largest_move_in_the_slab_but_for_H_ang": {"O": 0.12}, "shortest_distance_to_its_periodic_images_ang": 11.84}, "parts_of_the_energy_eV": {"straining_the_slab": 0.02, "straining_the_adsorbate": 0.0, "joining_the_two_in_those_shapes": -0.19}, "rVV10's_term_within_the_whole_eV": -0.09, "bader_charges_e": {"net_on_the_adsorbate's_atoms": 0.0}, "dipole_of_the_free_adsorbate_debye": 0.0, "shift_of_the_vacuum_level_on_adsorption_eV": -0.1, "vibrations": {"about": "Harmonic and unscaled. The slab is fixed. Modes against the surface are rough, and those under 100 cm⁻¹ aren't listed.", "free_per_cm": [2430], "adsorbed_per_cm": [2428, 103, 100], "change_of_zero_point_energy_on_adsorption_eV": 0.02}, "other_relaxed_structures": [{"binding": "No atom of it is within bonding distance of the surface. It accepts 1 hydrogen bond.", "energy_from_the_same_zero_eV": -0.13}], "structure": {"about": "In Å, from the slab's nearest atom, with z along the outward normal.", "cell_ang": [[12.857, 0.0, 0.0], [-2.052, 12.692, 0.0], [0.0, 0.0, 25.0]], "adsorbate": ["N 2.34 0.36 0.59", "N 3.36 0.75 0.60"], "nearest_atoms_of_the_slab": ["H 0.00 0.00 0.00", "O -0.67 0.53 -0.44", "O 2.10 -1.15 -2.24", "O 4.68 -1.02 -1.80", "O 0.96 2.19 -1.80", "O 3.07 -2.75 -0.48", "O 3.48 2.34 -2.47", "O 5.27 3.41 -0.79", "Si 3.41 -2.02 -1.90", "Si -0.31 1.20 -1.88", "Si 5.03 2.71 -2.25", "H 0.74 -3.01 -0.43"]}}, "orbital_levels_from_the_vacuum_eV": {"about": "A thin slab's edges differ from a thick crystal's, and may be those of either face. An empty level within 1.2 eV of the vacuum is left out.", "r²SCAN+rVV10": {"clean_slab_over_the_whole_zone": {"highest_filled": -8.31, "lowest_empty": -1.59}, "free_adsorbate": {"highest_filled": -10.7, "lowest_empty": -1.54}, "with_the_adsorbate_on_the_mesh": {"highest_filled": -8.17, "lowest_empty": -1.84, "shares_of_those_on_the_adsorbate": [0.0, 0.94]}}, "HSE06": {"clean_slab_over_the_whole_zone": {"highest_filled": -9.17, "lowest_empty": -1.4}, "free_adsorbate": {"highest_filled": -11.78}, "with_the_adsorbate_on_the_mesh": {"highest_filled": -9.07, "lowest_empty": -1.26, "shares_of_those_on_the_adsorbate": [0.0, 0.04]}}}, "runs_below": "They are those on the slab with its adsorbate, and any that ran out of memory. The references' had like inputs, and are left out with their warnings. The first steps were stopped after six on purpose, which the DFT code can call a failure.", "run_times": ["search for poses with the learned potential PET-MAD-S 1.6.0 and D3 (114 atoms): 1,401 s on 16 vCPUs (AMD EPYC).", "r²SCAN+rVV10 first steps from several poses in the DFT code, 3 runs (114 atoms): 155 to 314 s each on 8 vCPUs (AMD EPYC).", "r²SCAN+rVV10 relaxation, 4 runs (114 atoms): 93 to 156 s each on 8 vCPUs (AMD EPYC).", "r²SCAN+rVV10 forces at displaced structures, for vibrations, in the DFT code (114 atoms): 313 s on 8 vCPUs (AMD EPYC).", "r²SCAN+rVV10 single point, 2 runs (114 atoms): 93 to 167 s each on 8 vCPUs (AMD EPYC).", "rev-vdW-DF2 and RPBE single points (114 atoms): 37 s on 8 vCPUs (AMD EPYC).", "HSE06 single point (114 atoms): 15 s on one H200.", "ωB97M-V single point (114 atoms): 18 s on one H200."]}